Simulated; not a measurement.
{"material": "amorphous C₄₄B₃₅Si₂₁ at 2.629 g/cm³", "nominal_atomic_percent": {"B": 35.0, "C": 44.0, "Si": 21.0}, "how_its_cells_were_made": "Learned potentials (NEPs) cooled 6 melts of about 100 atoms (starting temperature 3500 to 4000 K) at 8.4 to 130 K/ps, at the stated density. Of several coolings of each, the amorphous one of lowest energy was annealed by the learned potential PET-MAD. The amorphous ones were 5 from the NEP fitted to PBEsol. VASP, in r²SCAN+rVV10 without spin, then relaxed each glass's atoms at 0 K. Springs hindered gas molecules from forming while it was hot. The density is an input. So fast a quench leaves far more dangling bonds than a real film has, and the composition may really crystallise or unmix.", "remarks": ["Some of these results are doubtful; see the notes after them."], "cell": "Number 3 of 5. One cell's values scatter about the glass's.", "atoms_in_the_cell": {"B": 36, "C": 45, "Si": 21}, "structure": {"method": "A learned potential's quench, last relaxed in r²SCAN+rVV10 by our DFT code.", "cubic_cell_side_angstrom": 9.864, "positions_angstrom": {"B": [[5.47, 4.42, 5.71], [2.38, 5.03, 8.5], [0.06, 8.04, 0.65], [1.95, 0.03, 0.59], [3.17, 7.47, 6.84], [7.04, 0.97, 9.03], [1.33, 7.05, 6.39], [0.02, 3.4, 1.72], [9.69, 3.92, 5.41], [8.55, 5.52, 1.63], [3.91, 9.42, 8.17], [8.59, 2.16, 4.59], [4.55, 2.94, 1.35], [5.35, 9.54, 4.37], [5.19, 1.71, 6.56], [7.19, 9.23, 5.65], [7.52, 5.35, 6.22], [4.92, 7.72, 2.42], [7.72, 8.57, 3.97], [2.09, 9.39, 5.48], [9.15, 6.58, 5.32], [8.96, 7.38, 8.05], [0.75, 8.75, 7.75], [3.44, 9.82, 3.28], [8.32, 4.33, 3.82], [4.5, 5.05, 3.28], [4.43, 0.58, 0.03], [0.95, 3.6, 9.33], [5.69, 6.94, 4.77], [9.53, 5.29, 7.58], [4.87, 4.13, 7.8], [7.91, 8.19, 1.48], [1.13, 6.4, 9.18], [0.91, 4.87, 3.44], [1.69, 9.55, 2.87], [3.55, 1.06, 5.99]], "C": [[6.07, 5.89, 5.89], [2.63, 6.31, 5.86], [8.98, 2.15, 1.42], [9.07, 2.6, 6.04], [5.22, 7.26, 0.93], [4.82, 9.25, 2.89], [3.27, 4.04, 7.61], [6.33, 8.37, 4.83], [7.54, 2.48, 8.85], [4.34, 7.84, 7.81], [1.75, 6.1, 2.93], [9.54, 9.72, 7.09], [3.21, 9.33, 9.71], [4.04, 1.0, 7.47], [4.48, 4.09, 4.53], [0.33, 7.79, 9.0], [7.48, 3.01, 3.85], [9.2, 7.84, 4.35], [2.58, 6.13, 9.67], [2.43, 8.79, 4.04], [8.99, 7.03, 1.51], [9.41, 4.57, 2.66], [7.4, 7.73, 8.23], [7.27, 4.74, 1.14], [5.96, 0.18, 0.05], [0.78, 4.97, 8.57], [8.62, 5.14, 5.07], [5.56, 5.13, 8.77], [1.91, 8.46, 6.73], [4.7, 6.62, 3.56], [2.02, 1.11, 5.76], [9.58, 1.08, 4.04], [0.81, 9.17, 1.59], [8.08, 4.83, 7.58], [9.7, 6.67, 6.79], [5.03, 1.06, 5.13], [0.94, 2.21, 8.59], [2.48, 1.13, 2.89], [1.42, 3.56, 1.01], [1.26, 3.84, 4.65], [5.73, 3.21, 6.75], [4.24, 4.48, 1.8], [5.65, 2.21, 2.18], [3.9, 2.09, 0.22], [7.68, 9.36, 2.52]], "Si": [[2.86, 4.41, 5.67], [5.48, 5.45, 0.75], [7.69, 9.56, 7.57], [3.78, 7.55, 9.61], [9.2, 0.55, 2.33], [6.62, 8.28, 0.04], [2.31, 1.9, 1.2], [2.92, 6.97, 4.11], [2.49, 5.1, 1.39], [3.02, 2.3, 8.43], [5.51, 2.57, 4.03], [5.9, 6.71, 7.62], [7.62, 3.07, 7.13], [9.23, 9.5, 5.21], [7.34, 3.0, 2.0], [1.43, 1.92, 4.24], [7.22, 4.32, 9.16], [6.06, 0.4, 1.94], [0.51, 1.53, 6.92], [9.09, 1.67, 9.49], [0.33, 7.35, 2.83]]}}, "density": {"method": "It's an input.", "g_per_cm3": 2.63}, "pressure": {"method": "The static pressure at that density, in r²SCAN+rVV10 by our DFT code.", "known_error": "It was within 1.5 GPa of VASP's in 19 films. It depends on the quench, and isn't a prediction of a deposited film's stress.", "gpa": -3.2}, "thermal_conductivity": {"method": "Calculated by the harmonic theory of Allen and Feldman, in r²SCAN+rVV10 without spin, by our plane-wave PAW DFT code. That relaxed the cell's atoms again at its volume, to 0.003 eV/Å, and found its force constants by perturbation theory, at 500 eV and the k-point (¼, ¼, ¼). They were interpolated to 4×4×4 wavevectors, with the long-ranged forces of the Born charges. A mode's diffusivity sums its couplings to the others by the heat flux, and we gave that sum's delta function a Gaussian's standard deviation of 2.1 meV, which is four spacings of the lower half of the modes. The modes have Bose–Einstein statistics, and the structure is frozen at every temperature. Anharmonicity, the long free paths of sound waves, any electrons' heat and a film's interfaces are left out.", "known_error": "It failed its check, and can read far too low. For 17 films of silicon nitride, silicon and carbon at room temperature, it gave a median 0.7 of the measured value, and 0.4 to 1.0 for eight in ten. It told them apart no better than one constant does. Hydrogenated silicon came out at a third of the measured value, and a bulk diamond-like carbon at under a tenth. Three carbon films read 0.8 to 1.5 at room temperature, and 0.4 to 0.9 at 100 K.", "cautions": ["Some of these results are doubtful; see the notes after them."], "at_300_k_w_per_m_k": 1.54, "along_x_y_and_z_at_300_k_w_per_m_k": [1.37, 1.68, 1.57], "by_temperature_w_per_m_k": {"100 K": 0.525, "150 K": 0.874, "200 K": 1.16, "250 K": 1.37, "300 K": 1.54, "400 K": 1.76, "500 K": 1.9, "600 K": 1.98}, "notes_on_the_results": {"cautions": ["In this cell, halving or doubling the Gaussian changes the value at 300 K by 15%.", "In this cell, halving or doubling the Gaussian changes the value at 100 K by 35%."]}}, "dielectric_response": {"method": "Perturbation theory in r²SCAN+rVV10 by our DFT code, on a shifted 2×2×2 mesh, with the ions' part from the harmonic modes at Γ. One soft mode can dominate that part in a cell.", "known_error": "These weren't checked against measurements, and defect levels in a quenched cell's gap can inflate them. In 16 cells the electronic constant was a median 7% above that of a method in VASP, and the static one 11%.", "electronic_dielectric_constant": 10.8, "static_dielectric_constant": 14.9, "mean_born_charges_e": {"B": 1.65, "C": -2.53, "Si": 2.59}}, "notes_on_the_results": {"remarks": ["1 of the 6 melts ended with crystallites or stacked layers, and is left out."]}, "run_times": ["r²SCAN+rVV10 relaxation, perturbation theory with a field and Allen–Feldman sums in our DFT code (102 atoms): 475 s on 16 vCPUs (AMD EPYC)."]}